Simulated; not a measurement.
{"formula": "TaCoRu", "space_group": "P6_3/mmc", "property": "optical response and colour of a metal", "method": {"name": "r²SCAN", "program": "dft", "known_error": "In our tests on 21 metals, its reflectance near 633 nm missed the measured one by 4 percentage points in the median, but by 19 to 28 in copper, TiN and AuAl₂, and in an earlier test by 38 in VN."}, "notes": ["The spectrum is that of independent particles, without local fields or spin–orbit coupling. The free electrons' damping isn't calculated, but taken as 0.1 eV. The transitions between bands are smeared by 0.1 eV, and their lifetimes, which would smooth peaks and dips, are left out.", "A reflectance is a flat surface's at normal incidence, and the colour is that of its mirror reflection in daylight. They and ε are means over polarisations. The film is free-standing and has that mean ε, and the sunlight is AM1.5G. The sphere is far smaller than the wavelength, and a value for a range is a mean over photon energy. The dip is the lowest clear local minimum from 390 to 750 nm, and its place is only rough.", "These are the figures of the magnetic order that is given, and can change much with that order. The plasma energy and colour can be far off if the moments are false.", "The lowest plasmon is taken as the first energy at which ε₁ rises through zero with an ε₂ under 2, or under 5 if that zero is sharp. The strongest peak of energy loss can lie far higher. Over 8 eV ε₁ often grazes zero, so the plasmon can be many eV wide, and another zero could have counted. Its energy hasn't been tested against measurement.", "The remaining notes are on the crystal's structure and ground state.", "r²SCAN puts the magnetic metals Cr, Fe and Co too low in energy beside many of their compounds, so one that has been made can seem unstable, most of all where that element is among its competing phases."], "caution": "The crystal's structure or ground state is in some doubt; see the notes after the results.", "values": {"unscreened_plasma_energy_of_free_electrons_eV": 4.07, "least_unscreened_plasma_energy_over_polarisations_eV": 3.89, "polarisation_of_plasmon_and_onset": "along c", "lowest_plasmon_eV": 11.27, "interband_onset_eV": null, "reflectance_percent": {"450 nm": 54, "550 nm": 58, "633 nm": 57, "650 nm": 57}, "permittivity_at_633_nm": {"ε1": 13, "ε2": 31}, "dip_in_reflectance": {"wavelength_nm": 420, "reflectance_percent": 53}, "interband_ε2": {"0.5 eV": 54, "0.75 eV": 36, "1 eV": 29, "1.25 eV": 26, "1.5 eV": 27, "2 eV": 30, "3 eV": 24, "5 eV": 13}, "colour_CIELAB": {"L*": 81, "a*": -2, "b*": 3, "C*": 4}, "sunlight_absorbed_by_an_opaque_piece_percent": 42, "daylight_through_a_10_nm_film_percent": 13, "width_of_hyperbolic_range_eV": 0.0, "absorption_of_a_small_sphere_in_water_um2_per_um3": {"400 to 700 nm": 8.2, "700 to 1350 nm": 3.6}, "mean_interband_ε2_from_800_to_2500_nm": 32}, "structure": {"cell": {"a": 4.226, "c": 5.279}, "sites": [["Ta", "2c", "1/3", "2/3", 0.25], ["Co", "2d", "1/3", "2/3", 0.75], ["Ru", "2a", 0, 0, 0]], "relaxed_in": "r²SCAN", "starting_structure": "a calculated one from the Alexandria database"}, "ground_state": {"method": "r²SCAN", "program": "dft", "energy_above_hull_meV_per_atom": 55, "magnetic_order": "antiferromagnetic", "kind_of_order_is_decided_in_this_method": false}, "notes_on_the_results": {"notes": ["The free electrons' plasma energy is 4.07 eV (3.9 across c and 4.4 along c). The plasmon is given for light polarised along c, where the crystal conducts best. That polarisation's ε₁ first rises through zero at 1.08 eV, but with an ε₂ of 33 that is too damped to count as a plasmon. The lowest zero that is sharp, or has little loss, is the plasmon at 11.27 eV.", "Up to 8 eV, the mean ε₂ of the transitions between bands has local peaks of 34 at 2.3 eV and 30 at 3.7 eV. For light polarised along c, the ε₂ of the transitions between bands is already over 1 at 0.3 eV, the lowest energy that is looked at, so no onset is given. A clear window, in which it stays under 1 just above the plasmon, is looked for only where the plasmon lies under 5 eV.", "At 633 nm, by axis, ε is 20 + 27i across c and −2.2 + 39i along c. Depending on the polarisation, it reflects 54% across c and 65% along c, a contrast of 11 points.", "The absorption of a small sphere of it in water has no strong, clear peak between 0.5 and 5 eV, but rises to 36 μm² per μm³ by 5 eV. The sphere's plasmon needs ε₁ near −3.5 and a small ε₂.", "From 1.94 eV to 2.24 eV, ε₁ is negative for one polarisation and positive for another, and that is the widest of several such stretches. But to count as hyperbolic it has to be larger in size than ε₂ in both, and no such range is 0.05 eV wide. Within that stretch it comes nearest at 2.08 eV, where ε is 23 + 30i across c and −6.4 + 27i along c.", "The remaining notes are on the crystal's structure and ground state.", "The magnetic order is undecided, since the lowest states are too close to rank with confidence. DFT often gives a metal weak moments that the real one lacks, so this one's may not be real."]}, "run_times": {"this_property": ["r²SCAN single point with independent-particle optics (6 atoms, 1,440 k-points, 104 bands, k·p interpolation between the k-points, spin-polarised): 3.2 min on 4 vCPUs (AMD EPYC)."]}}